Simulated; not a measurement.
{"series": "Knocking Si, kicked with any ligands of its own, off Si(111), with one H on each top Si atom, along the normal, after a modification (added H)", "what_changes": "the coverage, and with it the site", "about": "These values are gathered from the members' own records, and the series may have further members that aren't given here. A pair of members is compared in the methods that have both. The methods disagree on it if two put it in opposite orders, each by more than any stated margin, and it's otherwise too close to tell if one is within that margin. Signs are counted likewise. A percentage is null where the mean size is within the margin. Agreement between methods doesn't show that they're right.", "quantities": [{"quantity": "the least kick that takes it off, in eV", "methods_and_checks": ["Molecular dynamics in r²SCAN in VASP, on few k-points, with each threshold found to within 3%. Where surfaces are compared, each has one site, chosen for its few bonds to the host, and beside a foreign atom if any is. It needn't be the easiest site. A group's atoms all get the same velocity, and the threshold for a recoil of just one of them could be quite different. A sample was searched again in other functionals. Three thresholds in r²SCAN were checked against electron-beam damage. A threshold's largest part is the energy to free an atom, which was checked by 24 elements' cohesive energies, without zero-point or spin–orbit terms. In r²SCAN those are a mean of 0.36 eV (6%) off, and the differences between elements 0.51 eV (25%), of which 94% have the right sign. The three thresholds meet the marks that were set beforehand, but those differences miss theirs, of 20%, so a comparison between elemental solids is rough."], "members": [{"member": "none: SiH from atom 45, with 3 bonds to Si", "r²SCAN": 8.51}, {"member": "2 in the cell, or 1.7 per nm²: SiH from atom 48, with 3 bonds to Si", "r²SCAN": 9.64}, {"member": "4 in the cell, or 3.5 per nm²: SiH₂ from atom 48, with 2 bonds to Si", "r²SCAN": 6.34}, {"member": "6 in the cell, or 5.2 per nm²: SiH₃ from atom 52, with 1 bond to Si", "r²SCAN": 3.79}, {"member": "8 in the cell, or 6.9 per nm²: SiH₃ from atom 52, with 1 bond to Si", "r²SCAN": 3.73}, {"member": "12 in the cell, or 10.4 per nm²: SiH₂ from atom 76, with 2 bonds to Si", "r²SCAN": 7.09}]}, {"quantity": "the frozen removal energy, in eV", "methods_and_checks": ["In VASP, on few k-points. The energy to take the kicked atoms far away with every atom frozen, theirs and the slab's, as single points on the r²SCAN structure. The slab and the free atoms are each neutral, and each the lowest that a few starting spins led to. The other methods start from r²SCAN's electronic states, and only rVV10 has long-range dispersion. Nothing relaxes, so it's more than a desorption energy. It can't be measured."], "members": [{"member": "none: SiH from atom 45, with 3 bonds to Si", "r²SCAN": 6.95, "r²SCAN+rVV10": 7.11, "PBEsol": 6.85, "RPBE": 6.1, "HSE06": 7.1}, {"member": "2 in the cell, or 1.7 per nm²: SiH from atom 48, with 3 bonds to Si", "r²SCAN": 7.24, "r²SCAN+rVV10": 7.39, "PBEsol": 7.14, "RPBE": 6.4, "HSE06": 7.42}, {"member": "4 in the cell, or 3.5 per nm²: SiH₂ from atom 48, with 2 bonds to Si", "r²SCAN": 4.97, "r²SCAN+rVV10": 5.14, "PBEsol": 5.05, "RPBE": 4.31, "HSE06": 4.93}, {"member": "6 in the cell, or 5.2 per nm²: SiH₃ from atom 52, with 1 bond to Si", "r²SCAN": 2.92, "r²SCAN+rVV10": 3.08, "PBEsol": 3.07, "RPBE": 2.63, "HSE06": 2.95}, {"member": "8 in the cell, or 6.9 per nm²: SiH₃ from atom 52, with 1 bond to Si", "r²SCAN": 2.87, "r²SCAN+rVV10": 3.03, "PBEsol": 3.05, "RPBE": 2.52, "HSE06": 2.89}, {"member": "12 in the cell, or 10.4 per nm²: SiH₂ from atom 76, with 2 bonds to Si", "r²SCAN": 5.38, "r²SCAN+rVV10": 5.5, "PBEsol": 5.33, "RPBE": 4.78, "HSE06": 5.37}], "agreement": {"margin": 0.1, "all methods": {"on_each_member's_sign": {"agree": 6, "disagree": 0}, "on_each_pair's_order": {"agree": 14, "disagree": 0, "too_close_to_tell": 1}}, "r²SCAN+rVV10 against r²SCAN": {"on_each_member's_sign": {"agree": 6, "disagree": 0}, "on_each_pair's_order": {"agree": 14, "disagree": 0, "too_close_to_tell": 1}, "mean_difference": 0.153, "mean_absolute_difference_as_percent_of_the_mean_size": 3.0, "mean_absolute_difference_in_changes_between_members_as_percent_of_their_mean_size": 0.8}, "PBEsol against r²SCAN": {"on_each_member's_sign": {"agree": 6, "disagree": 0}, "on_each_pair's_order": {"agree": 14, "disagree": 0, "too_close_to_tell": 1}, "mean_difference": 0.0267, "mean_absolute_difference_as_percent_of_the_mean_size": 2.2, "mean_absolute_difference_in_changes_between_members_as_percent_of_their_mean_size": 6.6}, "RPBE against r²SCAN": {"on_each_member's_sign": {"agree": 6, "disagree": 0}, "on_each_pair's_order": {"agree": 14, "disagree": 0, "too_close_to_tell": 1}, "mean_difference": -0.598, "mean_absolute_difference_as_percent_of_the_mean_size": 11.8, "mean_absolute_difference_in_changes_between_members_as_percent_of_their_mean_size": 12.6}, "HSE06 against r²SCAN": {"on_each_member's_sign": {"agree": 6, "disagree": 0}, "on_each_pair's_order": {"agree": 14, "disagree": 0, "too_close_to_tell": 1}, "mean_difference": 0.055, "mean_absolute_difference_as_percent_of_the_mean_size": 1.4, "mean_absolute_difference_in_changes_between_members_as_percent_of_their_mean_size": 4.6}}}]}